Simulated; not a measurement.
{"material": "amorphous Hf₅₅Sr₂₅La₂₀ oxide", "family": "amorphous high-κ oxides", "design": {"base": "Hf", "second": "Sr", "second_percent": 25, "third": "La", "third_percent": 20, "fourth": null, "fourth_percent": 0, "nitrogen": 0}, "nominal_atomic_percent": {"Hf": 20.75, "La": 7.55, "O": 62.26, "Sr": 9.43}, "method": "The learned potential PET-MAD-S 1.6 cooled 6 melts of about 101 atoms (starting temperature 4000 to 4500 K) at 88 to 99 K/ps, with its pressure corrected to DFT's, to 45% of their starting temperature, and then to 300 K in a few ps. r²SCAN+rVV10 then relaxed each glass's atoms and volume at 0 K. Springs kept the hot anions from pairing. So fast a quench leaves more disorder than a real glass has, and the composition may really crystallise or unmix. VASP then calculated the cells in r²SCAN+rVV10 at one k-point, without spin. A cell counts as relaxed if no force is over 0.15 eV/Å. A learned potential proposes how the ions follow a strain or a field, and directions in which it slides are pinned. That can leave one cell's modulus a fifth too high. The moduli are Voigt's averages, an upper bound. Neighbours are counted within 1.32 times the cation's usual distance to its three nearest anions, and their means are over the cations. The mean bond length averages each kind of bond's median. The formation energy is from the elements' crystals and molecules, whose runs had their own cutoff and k-meshes, with no correction. The electrons' responses are plain r²SCAN's. The spectrum is of independent electrons on a finer mesh, with the empty bands raised by HSE06's shift. Tauc's line is fitted where α is 30,000 to 200,000 per cm, and no gap is given where it ends well below the cells' lowest transitions. The index is at 633 nm, from ε∞ in a finite field, with that spectrum's dispersion.", "check_against_measurements": {"summary": "Against measurements on dense films and bulk glasses of oxides and oxynitrides, this method's mean error, and its root-mean-square error in a change, were: density 1% low and 5% (45 cases); Young's modulus 18% low and 21% (29 cases); index 1% high and 3% (34 cases); dielectric constant κ 3% low and 37% (76 cases); Tauc gap 13% low and 23% (31 cases, and 1 with no value). Over amorphous materials of all sorts, they were 1% high and 2% for 50 bond lengths, and 1% high and 13% for 53 coordination numbers. No formation energy or thermal conductivity was compared.", "properties": {"density": {"bar": "met", "least_change_taken_as_resolved": "12%"}, "Young's modulus": {"bar": "missed, with an error in a change of 21% (23% among films), against a bar of 11% and 64% for predicting no change", "least_change_taken_as_resolved": "26%"}, "refractive index": {"bar": "missed, with an error in a change of 4.1% among films, against a bar of 3.5% and 19% for predicting no change", "least_change_taken_as_resolved": "7%"}, "dielectric constant κ": {"bar": "missed, with an error in a change of 37% (45% among films), against a bar of 15% and 90% for predicting no change", "least_change_taken_as_resolved": "57%"}, "Tauc gap": {"bar": "missed, with an error in a change of 23%, against a bar of 9% and 39% for predicting no change", "least_change_taken_as_resolved": "26%"}, "mean bond length": {"bar": "missed, with an error in a change of 2.7% among films, against a bar of 2% and 22% for predicting no change", "least_change_taken_as_resolved": "4%"}, "mean coordination number": {"bar": "missed, with an error in a change of 13% (15% among films), against a bar of 10% and 69% for predicting no change", "least_change_taken_as_resolved": "17%"}}}, "density_g_per_cm3": {"mean": 7.403, "standard_error": 0.078, "cells": 6}, "youngs_modulus_gpa": {"mean": 94.225, "standard_error": 5.503, "cells": 6}, "refractive_index": {"mean": 1.982, "standard_error": 0.01, "cells": 4}, "static_dielectric_constant": {"mean": 18.901, "standard_error": 0.599, "cells": 4}, "tauc_gap_ev": {"mean": 5.447, "standard_error": 0.099, "cells": 4}, "mean_coordination": {"mean": 6.333, "standard_error": 0.059, "cells": 6}, "mean_bond_length_angstrom": {"mean": 2.296, "standard_error": 0.004, "cells": 6}, "formation_energy_ev_per_atom": {"mean": -3.65, "standard_error": 0.005, "cells": 6}, "reuss_lower_bound_on_youngs_modulus_gpa": 81.797, "neighbours": {"Hf": {"O": {"number": 5.872, "median_distance_angstrom": 2.077}}, "La": {"O": {"number": 7.0, "median_distance_angstrom": 2.472}}, "O": {"Hf": {"number": 1.952, "median_distance_angstrom": 2.077}, "La": {"number": 0.856, "median_distance_angstrom": 2.472}, "Sr": {"number": 1.032, "median_distance_angstrom": 2.565}}, "Sr": {"O": {"number": 6.807, "median_distance_angstrom": 2.565}}}, "spectrum": {"note": "Near and below the gap it includes the defect states that so fast a quench leaves.", "photon_energy_ev": [4.4, 4.9, 5.4, 5.9, 6.4, 6.9, 7.4, 7.9, 8.4], "epsilon_2": [0.0, 0.02, 0.063, 0.284, 1.072, 2.495, 3.775, 4.537, 4.789]}, "notes_on_the_results": {"remarks": ["HSE06's highest filled and lowest empty levels at Γ, which may be a defect's, lie 4.61, 4.73, 5.10, 5.38 eV apart in the cells. It puts the six levels on each side of the gap 1.11 eV further apart, on average, than r²SCAN does.", "Tauc's line is fitted to the cells' mean r²SCAN spectrum of independent electrons, raised by that much, where α is 30,000 to 200,000 cm⁻¹. α first reaches 10,000 cm⁻¹ at 5.55 eV and 100,000 cm⁻¹ at 6.30 eV.", "The cells' own indices are 1.985, 1.984, 1.955, 2.002, and those cells' mean density is 7.372 g/cm³."]}, "run_times": ["melt and quench on the learned potential PET-MAD-S 1.6 (with VASP's single points, to correct its pressure), 6 runs (96 to 103 atoms): 7,459 to 9,236 s each on 4 vCPUs (AMD EPYC, Intel Xeon).", "r²SCAN+rVV10 relaxation in VASP, 6 runs (96 to 103 atoms): 685 to 2,712 s each on 16 vCPUs (AMD EPYC).", "r²SCAN response to a field in VASP, 4 runs (96 to 103 atoms): 2,428 to 4,206 s each on 16 vCPUs (AMD EPYC).", "r²SCAN+rVV10 force constants in VASP, 4 runs (96 to 103 atoms): 793 to 4,722 s each on 16 vCPUs (AMD EPYC, Intel Xeon).", "r²SCAN+rVV10 elastic constants in VASP, 6 runs (96 to 103 atoms): 1,624 to 4,011 s each on 16 vCPUs (AMD EPYC).", "HSE06 levels in VASP, 4 runs (96 to 103 atoms): 426 to 1,035 s each on 16 vCPUs (AMD EPYC).", "r²SCAN optical spectrum in VASP, 4 runs (96 to 103 atoms): 1,130 to 2,276 s each on 16 vCPUs (AMD EPYC).", "r²SCAN response to a field in VASP (again, by damped steps, as the Born charges had missed their sum rule) (103 atoms): 1,940 s on 16 vCPUs (Intel Xeon)."]}